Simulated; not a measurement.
{"title": "H₂O forming from OH and a neighbouring OH, on bare bixbyite Y₂O₃(111) (after 2 HCl)", "sort": "an anion's removal by a neighbour's proton", "process": "chemical etching, by neutral molecules or atoms in a vacuum, with no ions, light or solvent", "equation": "*OH + *OH → *O + H₂O(g)", "notation": "A star marks an atom that is bound to the rest of the solid, a dot a dangling bond, and (g) one molecule or atom in the gas.", "surface": "bare bixbyite Y₂O₃(111). The surface had already been through *Y + *O + HCl(g) → *Y–Cl + *O–H. Then came *Y + *O + HCl(g) → *Y–Cl + *O–H. Each earlier step gave the lowest such product that a search found, whatever its barrier. Their halogens were then tried in other places nearby, which gave no form over 0.1 eV lower.", "series": [{"series": "An anion takes a neighbour's proton and leaves (the earlier steps: 2 × HCl)", "what_changes": "the surface and its site", "here": "bare bixbyite Y₂O₃(111); OH"}], "method": {"slab": "The slab was cut from the bulk crystal, with 3 trilayers, of which the lowest is held. Its back is bare and relaxed. For this record DFT relaxed all but the 40 held atoms of the slab's 124 (Y₄₈H₂O₇₂Cl₂), in a periodic cell of 14.97 by 14.97 Å at 120° (1.94 nm²) that is 22.5 Å high. The cell's sides and the held atoms' places were set beforehand, with our DFT code, another plane-wave PAW code.", "dft": "Plane-wave PAW DFT in VASP 6.6.1, with a cutoff of 500 eV, the Γ point alone, Gaussian smearing of 0.01 eV and a dipole correction. Each gas is one molecule in a box, at the same cutoff. The PAW datasets are VASP's Cl_h, H_GW, O_GW_new and Y_sv, whose projectors are applied in real space on slabs. Structures were converged on r²SCAN+rVV10's own forces, to 0.03 eV/Å unless a doubt says otherwise, by our optimiser, in which a learned potential only chooses the next point. Each energy is then a single point from a fresh start, with its total moment held at a whole number. Where a closed shell on a slab had orbitals that polarise easily, or a narrow gap, a start with opposed moments was tried too, and a triplet if that won, if the gap was narrow or, in r²SCAN+rVV10, if one atom had filled and empty levels close together. A molecule with a small gap was tried at other total moments. Other methods began from r²SCAN+rVV10's moments, and on a slab kept an open shell's total. The lowest state is given, and that search can miss a lower one. The values in HSE06-D3(BJ), rev-vdW-DF2 and RPBE are such single points on r²SCAN+rVV10's structures, and not those methods' own minima or saddles. RPBE has no dispersion term, so can put a state that dispersion binds, as it does a large adsorbed molecule, far too high. Short launches in RPBE start each run, seed its spins, and print the charges of r²SCAN+rVV10's orbitals, which they then hold still. Their energies and forces, of which VASP can warn, aren't used. HSE06's exact exchange is on VASP's coarser grid (PRECFOCK = Fast), which by an estimate puts about 1% of such cases off by 0.02 to 0.05 eV, or over 10% of a small value.", "search": "Paths were searched with the potential PET-MAD (PET-MAD-S 1.6, learned from r²SCAN without spin), with D3(BJ) added. From 2 choices of reacting atoms it relaxed 96 poses with the bonds half made, tried to climb from 2 of them to saddles, and drove the bonds from 10 other starts, and found 6 paths, repeats included. 5 of the lowest paths were then tried in DFT. The record gives the lowest, preferring those without side reactions. Each saddle has a negative curvature in DFT, and was followed down on both sides. A lower path, or another reaction altogether, may exist. Beside those counts, a second search from 22 new starts, with another learned potential, offered DFT two further paths. The lowest product was also sought by a second search, from new starts.", "zero_point_terms": "They are harmonic, from the vibrations of 20 atoms at and around the reacting bonds, with all the others held. DFT's are from central differences of 0.03 Å, which soften the turning of an X–H, so that a free H₂'s or HF's reads up to about 200i cm⁻¹. "}, "known_errors": ["This sort of step hasn't been checked against measurements. Where 17 saddles from the same search were set against experiments, mostly for small molecules on silicon and metals, r²SCAN+rVV10's energy from the gas was off by 0.38 eV on average (70% of their mean size), and too low in 16. These checks, and any counts of repeated searches, are from calculations in our DFT code, another code. The quickest 26 of 28 steps that were searched afresh in both codes had the same sort of outcome, though in one a search found only a part of the path. Their r²SCAN+rVV10 barriers and other energies differed by a mean 0.018 eV (under 2%), and by at most 0.05 eV but for two reaction energies (0.13 and 0.28 eV), whose searches probably found different products. The other 2 weren't compared.", "In a random 44 steps with a whole barrier, a harder search from another seed moved that by a mean 0.04 eV (3%), and lowered no highest saddle by over 0.05 eV, but in two it found only a barrier 0.3 or 0.5 eV (5 or 48%) higher. Of eight with a partial or stray path, it lowered one by 1.05 eV (75% of those barriers' mean). Of 11 with no barrier, it gave a saddle in one. ", "Energies are electronic ones, extrapolated to no smearing, with no zero-point, thermal or entropy terms and no spin–orbit coupling. They hold for this slab and coverage, and the slab's size wasn't varied for this case.", "A surface that earlier steps prepared may not be in its lowest form. "], "doubts": ["Some of these results are doubtful; see the notes after them."], "reacting_bonds": {"mechanism_searched": "A proton moves from OH to OH, which leaves as H₂O.", "site_and_mechanism": "directly", "bonds_to_form": ["O120–H122"], "bonds_to_break": ["O118–H122"], "bonds_free_to_break_or_stay": ["O120–Y93", "O120–Y100", "O120–Y108"]}, "outcome": "One saddle was found on the path. The step's largest rise is from the surface before the step to the products apart.", "values": [{"quantity": "barrier", "definition": "The energy of the saddle less that of the surface before the step.", "eV": {"r²SCAN+rVV10": 2.21, "HSE06-D3(BJ)": 2.2, "rev-vdW-DF2": 2.07, "RPBE": 1.94}, "agreement": "The slab's 3 methods with dispersion span 0.14 eV, or 6% of r²SCAN+rVV10's value.", "zero_point_term_to_add_eV": {"r²SCAN+rVV10": 0.01}}, {"quantity": "reverse barrier", "definition": "The energy of the saddle less that of the path's end.", "eV": {"r²SCAN+rVV10": 0.08, "HSE06-D3(BJ)": 0.07, "rev-vdW-DF2": 0.08, "RPBE": 0.05}, "agreement": "The slab's 3 methods with dispersion span 0.01 eV.", "zero_point_term_to_add_eV": {"r²SCAN+rVV10": -0.01}}, {"quantity": "largest rise", "definition": "Each method's own largest rise from one state to a later one, between the reactants and the products, among the states that it calculated. In r²SCAN+rVV10 it's from the surface before the step to the products apart. In r²SCAN+rVV10 its surface after the step lies 0.54 eV above the lowest product found, so a better way to the gas may need up to that much less.", "eV": {"r²SCAN+rVV10": 3.52, "HSE06-D3(BJ)": 3.43, "rev-vdW-DF2": 3.26, "RPBE": 2.71}, "agreement": "The slab's 3 methods with dispersion span 0.26 eV, or 7% of r²SCAN+rVV10's value.", "zero_point_term_to_add_eV": {"r²SCAN+rVV10": -0.07}}, {"quantity": "reaction energy", "definition": "The energy of the products apart less that of the surface before the step. It's negative where the step releases energy. The surface after was relaxed from this path's end, and may not be in its lowest form.", "eV": {"r²SCAN+rVV10": 3.52, "HSE06-D3(BJ)": 3.43, "rev-vdW-DF2": 3.26, "RPBE": 2.71}, "agreement": "The slab's 3 methods with dispersion agree on the sign, and span 0.26 eV, or 7% of r²SCAN+rVV10's value. RPBE, without dispersion, has the same sign as r²SCAN+rVV10.", "zero_point_term_to_add_eV": {"r²SCAN+rVV10": -0.07}}, {"quantity": "reaction energy to the lowest product found", "definition": "The same equation's energy, to the lowest product of a separate search over sites and conformers, which a learned potential proposed and DFT relaxed. No path to that product was calculated. This case's series take this value. Its route or site: directly. In it Y93 is bonded to O113, O116, O74, O84, O81 and Cl121; Y100 is bonded to O118, O119, O83, O82, O81 and Cl121; Y108 is bonded to O87, O117, O82, O84, Cl121 and Cl123; O118 is bonded to Y100, Y103 and Y95. The lowest product also has Y93–Cl121, Y100–Cl121 and Y108–Cl121 formed, and Y97–Cl121, Y99–Cl121 and Y103–Cl121 parted, which its energy includes.", "eV": {"r²SCAN+rVV10": 2.98, "HSE06-D3(BJ)": 2.88, "rev-vdW-DF2": 2.75, "RPBE": 2.31}, "agreement": "The slab's 3 methods with dispersion agree on the sign, and span 0.23 eV, or 8% of r²SCAN+rVV10's value. RPBE, without dispersion, has the same sign as r²SCAN+rVV10."}, {"quantity": "reaction energy before anything leaves", "definition": "The energy of the path's end less that of the surface before the step.", "eV": {"r²SCAN+rVV10": 2.13, "HSE06-D3(BJ)": 2.13, "rev-vdW-DF2": 1.99, "RPBE": 1.9}, "agreement": "The slab's 3 methods with dispersion agree on the sign, and span 0.14 eV, or 7% of r²SCAN+rVV10's value. RPBE, without dispersion, has the same sign as r²SCAN+rVV10.", "zero_point_term_to_add_eV": {"r²SCAN+rVV10": 0.02}}, {"quantity": "desorption energy of what leaves", "definition": "The energy of the products apart less that of the path's end. It includes the surface's relaxation afterwards, and no barrier to it was searched for. In r²SCAN+rVV10 its surface after the step lies 0.54 eV above the lowest product found, so a better way to the gas may need up to that much less.", "eV": {"r²SCAN+rVV10": 1.39, "HSE06-D3(BJ)": 1.3, "rev-vdW-DF2": 1.27, "RPBE": 0.82}, "agreement": "The slab's 3 methods with dispersion agree on the sign, and span 0.12 eV, or 9% of r²SCAN+rVV10's value. RPBE, without dispersion, has the same sign as r²SCAN+rVV10.", "zero_point_term_to_add_eV": {"r²SCAN+rVV10": -0.09}}], "rate_constants": {"about": "log₁₀ of rates in s⁻¹ over one saddle at one site, by harmonic transition-state theory. Each takes its method's energies, and r²SCAN+rVV10's quantum vibrations of the atoms that the zero-point terms cover, with those under 50 cm⁻¹ raised to that. The spread is that of the methods with dispersion. It isn't the whole error, since tunnelling, other paths, anharmonic motion and the other atoms' entropy are left out. None is given where a barrier is too low for the theory, or from a molecule that the method binds by under 3kT. They haven't been checked against measurements, and aren't rates of growth or etching.", "tables": [{"of": "From the surface before the step over the saddle. The products lie above this saddle, so the whole step can be far slower.", "rates": [{"celsius": 25, "log10_per_second": {"r²SCAN+rVV10": -24.3, "HSE06-D3(BJ)": -24.2, "rev-vdW-DF2": -22.0, "RPBE": -19.9}, "spread_in_decades": 2.3}, {"celsius": 250, "log10_per_second": {"r²SCAN+rVV10": -8.1, "HSE06-D3(BJ)": -8.0, "rev-vdW-DF2": -6.7, "RPBE": -5.5}, "spread_in_decades": 1.4}, {"celsius": 600, "log10_per_second": {"r²SCAN+rVV10": 0.5, "HSE06-D3(BJ)": 0.6, "rev-vdW-DF2": 1.3, "RPBE": 2.0}, "spread_in_decades": 0.8}]}, {"of": "Backwards from the path's end over the saddle.", "rates": [{"celsius": 25, "log10_per_second": {"r²SCAN+rVV10": 11.3, "HSE06-D3(BJ)": 11.4, "rev-vdW-DF2": 11.3, "RPBE": 11.9}, "spread_in_decades": 0.1}, {"celsius": 250, "log10_per_second": {"r²SCAN+rVV10": 11.9, "HSE06-D3(BJ)": 12.0, "rev-vdW-DF2": 11.9, "RPBE": null}, "spread_in_decades": 0.1}, {"celsius": 600, "log10_per_second": {"r²SCAN+rVV10": 12.3, "HSE06-D3(BJ)": 12.3, "rev-vdW-DF2": 12.3, "RPBE": null}, "spread_in_decades": 0.0}]}]}, "states": {"about": "All of these are r²SCAN+rVV10's, unless a key names another method. An atom's number is its place in the cell, and a bonded neighbour is any atom within about 1.3 times the sum of the covalent radii, which at a saddle can be a mere contact. Energies count from the surface before the step, with any arriving gas far away. An imaginary wavenumber is from DFT's curvature along a direction that the optimiser's model gave, so its size is roughly a lower limit. Stiff vibrations are the harmonic ones above 1300 cm⁻¹, of the atoms around the reacting bonds alone. A slab's gap and edges are those of the whole thin slab at its k-points, surface states and underside included, so they aren't the material's own. Where a molecule has no bound empty level, its LUMO is a state of its box. The dipole is the whole cell's, and is positive where its positive end is on top. Bader's charges are from VASP's smooth valence density, in basins that critic2 found, and in tests lay up to 0.23 e from those of our DFT code (about 6% of Si's, and 10% of H's). ", "in_order": [{"state": "the surface before the step", "is": "a minimum", "energy_eV": 0.0, "lengths_Å": {"O120–H122": 3.67, "O118–H122": 0.96, "O120–Y93": 2.43, "O120–Y100": 2.39, "O120–Y108": 2.43}, "stiff_vibrations_per_cm": [3808, 3814], "bonded_neighbours_Å": {"Y93": "O113 2.14, O116 2.21, O74 2.27, O84 2.33, O81 2.40, O120 2.43", "Y100": "O119 2.17, O83 2.22, O81 2.25, O82 2.31, O118 2.37, O120 2.39", "Y108": "O87 2.18, O117 2.21, O84 2.24, O82 2.28, O120 2.43, Cl123 2.83", "O118": "H122 0.96, Y100 2.37, Y95 2.41, Y103 2.44", "O120": "H124 0.96, Y100 2.39, Y93 2.43, Y108 2.43", "H122": "O118 0.96"}, "bader_charges_e": {"Y93": 2.2, "Y100": 2.21, "Y108": 2.21, "O118": -1.43, "O120": -1.43, "H122": 0.64}, "gap_eV": {"r²SCAN+rVV10": 3.52, "HSE06-D3(BJ)": 4.38}, "band_edges_from_the_vacuum_eV": {"r²SCAN+rVV10": {"highest_filled": -5.82, "lowest_empty": -2.3}, "HSE06-D3(BJ)": {"highest_filled": -6.49, "lowest_empty": -2.11}}, "dipole_e_Å": -0.14}, {"state": "the path's start", "is": "a minimum", "energy_eV": 0.0, "lengths_Å": {"O120–H122": 3.67, "O118–H122": 0.96, "O120–Y93": 2.43, "O120–Y100": 2.39, "O120–Y108": 2.43}}, {"state": "the saddle", "is": "a saddle", "energy_eV": 2.21, "lengths_Å": {"O120–H122": 0.97, "O118–H122": 3.06, "O120–Y93": 3.16, "O120–Y100": 3.0, "O120–Y108": 2.56}, "angles_deg": {"O118–H122–O120": 112, "Y93–O120–H122": 148, "Y100–O120–H122": 82, "Y108–O120–H122": 119}, "stiff_vibrations_per_cm": [1630, 3592, 3708], "bonded_neighbours_Å": {"Y93": "O113 2.13, O116 2.19, O74 2.20, O84 2.28, O81 2.35", "Y100": "O83 2.14, O118 2.15, O119 2.19, O82 2.31, O81 2.34", "Y108": "O87 2.12, O117 2.18, O82 2.22, O84 2.25, O120 2.56, Cl123 2.83", "O118": "Y100 2.15, Y95 2.22, Y103 2.27", "O120": "H122 0.97, H124 0.98, Y108 2.56", "H122": "O120 0.97"}, "bader_charges_e": {"Y93": 2.17, "Y100": 2.15, "Y108": 2.17, "O118": -1.43, "O120": -1.34, "H122": 0.67}, "gap_eV": {"r²SCAN+rVV10": 3.51, "HSE06-D3(BJ)": 4.36}, "dipole_e_Å": -0.18}, {"state": "the path's end", "is": "a minimum", "energy_eV": 2.13, "lengths_Å": {"O120–H122": 0.97, "O118–H122": 4.0, "O120–Y93": 2.6, "O120–Y100": 3.19, "O120–Y108": 2.75}, "stiff_vibrations_per_cm": [1629, 3330, 3742], "bonded_neighbours_Å": {"Y93": "O113 2.13, O116 2.19, O74 2.22, O84 2.31, O81 2.36, O120 2.60", "Y100": "O83 2.14, O118 2.15, O119 2.19, O82 2.31, O81 2.35", "Y108": "O87 2.11, O117 2.18, O82 2.21, O84 2.25, O120 2.75, Cl123 2.82", "O118": "Y100 2.15, Y95 2.21, Y103 2.24", "O120": "H122 0.97, H124 0.99, Y93 2.60, Y108 2.75", "H122": "O120 0.97"}, "bader_charges_e": {"Y93": 2.19, "Y100": 2.15, "Y108": 2.17, "O118": -1.43, "O120": -1.38, "H122": 0.68}, "gap_eV": {"r²SCAN+rVV10": 3.51, "HSE06-D3(BJ)": 4.37}, "dipole_e_Å": -0.19}, {"state": "the surface after the step", "is": "a minimum", "bonded_neighbours_Å": {"Y93": "O113 2.12, O74 2.18, O116 2.18, O84 2.28, O81 2.35", "Y100": "O83 2.13, O118 2.14, O119 2.18, O82 2.32, O81 2.36", "Y108": "O87 2.08, O117 2.17, O82 2.24, O84 2.25, Cl123 2.78", "O118": "Y100 2.14, Y95 2.21, Y103 2.24"}, "bader_charges_e": {"Y93": 2.16, "Y100": 2.13, "Y108": 2.15, "O118": -1.42}, "gap_eV": {"r²SCAN+rVV10": 3.33, "HSE06-D3(BJ)": 4.28}, "band_edges_from_the_vacuum_eV": {"r²SCAN+rVV10": {"highest_filled": -6.12, "lowest_empty": -2.79}, "HSE06-D3(BJ)": {"highest_filled": -6.79, "lowest_empty": -2.51}}, "dipole_e_Å": -0.47}, {"state": "the leaving gas", "is": "a molecule of H₂O", "lengths_Å": {"O120–H122": 0.96}, "stiff_vibrations_per_cm": [1634, 3776, 3879], "bonded_neighbours_Å": {"O120": "H122 0.96, H124 0.96", "H122": "O120 0.96"}, "bader_charges_e": {"O120": -1.24, "H122": 0.62}, "homo_lumo_gap_eV": {"r²SCAN+rVV10": 7.19, "HSE06-D3(BJ)": 7.95}}]}, "structures": {"about": "Positions in Å of the reacting groups and the atoms that hold them, with the vacuum along +z. The minima and saddles are r²SCAN+rVV10's. The slab is periodic in its plane, so two bonded atoms may be printed a cell apart.", "the path's start": "O74 -3.44 12.97 10.67; O81 -5.80 13.97 11.96; O82 -7.38 10.99 12.04; O83 -9.30 13.82 12.02; O84 -4.06 10.64 12.22; O87 -5.46 7.84 12.31; Y93 -3.88 12.86 12.90; Y95 -9.34 9.91 12.92; Y100 -7.51 13.04 13.09; Y103 -11.08 13.15 13.24; Y108 -5.86 9.78 13.23; O113 -1.96 12.16 13.54; O116 -3.69 14.90 13.72; O117 -7.71 8.67 13.74; O118 -9.24 11.91 14.25; O119 -7.47 15.01 14.01; O120 -5.70 11.98 14.23; H122 -9.24 11.78 15.21; Cl123 -3.82 8.80 14.92; H124 -5.57 12.11 15.18", "the saddle": "O74 -3.41 12.97 10.63; O81 -5.75 13.91 11.99; O82 -7.31 10.97 12.02; O83 -9.32 13.89 11.97; O84 -4.09 10.72 12.28; O87 -5.44 7.80 12.29; Y93 -3.78 12.92 12.80; Y95 -9.35 9.98 13.00; Y100 -7.66 13.03 13.02; Y103 -11.01 13.08 13.33; Y108 -5.89 9.68 13.14; O113 -1.94 12.17 13.56; O116 -3.68 14.90 13.73; O117 -7.71 8.63 13.73; O118 -9.20 11.93 14.05; O119 -7.48 14.98 13.99; O120 -5.78 11.59 14.85; H122 -6.51 11.70 15.48; Cl123 -3.87 8.91 14.96; H124 -5.04 11.22 15.37", "the path's end": "O74 -3.41 12.97 10.63; O81 -5.76 13.91 11.99; O82 -7.30 10.98 12.03; O83 -9.31 13.90 11.97; O84 -4.08 10.70 12.26; O87 -5.43 7.82 12.30; Y93 -3.80 12.91 12.82; Y95 -9.35 9.98 13.01; Y100 -7.67 13.02 13.04; Y103 -11.02 13.08 13.32; Y108 -5.89 9.69 13.15; O113 -1.94 12.16 13.56; O116 -3.69 14.90 13.74; O117 -7.70 8.64 13.72; O118 -9.23 11.93 14.03; O119 -7.47 14.98 14.00; O120 -5.22 11.85 14.71; H122 -5.53 12.36 15.48; Cl123 -3.86 9.06 15.00; H124 -4.60 11.17 15.08"}, "notes_on_the_results": {"doubts": ["At the saddle none of the step's own bonds is clearly forming or breaking: each is either well beyond a bond's length or little changed by the unstable mode, in which H122 moves most. So it's either a very loose saddle or that of another motion on the way, such as a group's turning. Values that rest on it are this path's, and a better path may lie lower."]}, "run_times": ["search for the lowest product with the learned potential PET-MAD and D3(BJ), 3 runs (122 to 124 atoms): 168 to 459 s each on 16 vCPUs (AMD EPYC).", "r²SCAN+rVV10 relaxation in VASP, with the learned potential PET-MAD choosing the steps (120 atoms): 1,203 s on 16 vCPUs (AMD EPYC).", "r²SCAN+rVV10 single point in VASP, after a rough start in RPBE, 20 runs (120 to 124 atoms): 468 to 2,770 s each on 32 vCPUs (AMD EPYC, Intel Xeon).", "r²SCAN+rVV10 relaxation of a molecule in VASP, with the learned potential PET-MAD choosing the steps, 2 runs (2 to 3 atoms): 57 to 87 s each on 8 vCPUs (AMD EPYC, Intel Xeon).", "r²SCAN+rVV10 single point of a molecule in VASP, after a rough start in RPBE, 2 runs (2 to 3 atoms): 84 to 91 s each on 8 vCPUs (AMD EPYC).", "r²SCAN+rVV10 relaxation in VASP, with the learned potential PET-MAD choosing the steps, 14 runs (121 to 124 atoms): 601 to 1,246 s each on 32 vCPUs (AMD EPYC, Intel Xeon).", "relaxations with the learned potential PET-MAD and D3(BJ), 3 runs (121 to 124 atoms): 152 to 446 s each on 8 vCPUs (AMD EPYC, Intel Xeon).", "search for the step's paths with the learned potential PET-MAD and D3(BJ) (124 atoms): 2,819 s on 16 vCPUs (AMD EPYC).", "starts for a second search with the learned potential PET-MAD and D3(BJ) (124 atoms): 481 s on 8 vCPUs (AMD EPYC).", "searches for saddles and their ends with a learned potential, and not DFT (124 atoms): 50 s on one shared H100.", "single points on a second search's paths with the learned potential PET-MAD and D3(BJ) (124 atoms): 73 s on 4 vCPUs (AMD EPYC).", "r²SCAN+rVV10 search for saddles and their ends in VASP, with the learned potential PET-MAD choosing the steps (124 atoms): 12,481 s on 32 vCPUs (Intel Xeon).", "first guesses at the step's saddles with the learned potential PET-MAD and D3(BJ) (124 atoms): 318 s on 16 vCPUs (Intel Xeon).", "relaxations with a learned potential, and not DFT (121 atoms): 6 s on one shared H100.", "checks of the proposed structures with the learned potential PET-MAD and D3(BJ) (124 atoms): 42 s on 8 vCPUs (Intel Xeon).", "rev-vdW-DF2 single point in VASP, after a rough start in RPBE, 5 runs (121 to 124 atoms): 556 to 777 s each on 16 vCPUs (AMD EPYC, Intel Xeon).", "RPBE single point in VASP, after a rough start in RPBE, 5 runs (121 to 124 atoms): 459 to 816 s each on 16 vCPUs (AMD EPYC, Intel Xeon).", "HSE06-D3(BJ) single point in VASP, after a rough start in RPBE, 5 runs (121 to 124 atoms): 1,505 to 2,244 s each on 32 vCPUs (AMD EPYC, Intel Xeon).", "rev-vdW-DF2 single point of a molecule in VASP, after a rough start in RPBE (3 atoms): 31 s on 8 vCPUs (AMD EPYC).", "RPBE single point of a molecule in VASP, after a rough start in RPBE (3 atoms): 18 s on 8 vCPUs (AMD EPYC).", "HSE06-D3(BJ) single point of a molecule in VASP, after a rough start in RPBE (3 atoms): 23 s on 8 vCPUs (AMD EPYC).", "r²SCAN+rVV10 force constants by finite differences in VASP, 4 runs (121 to 124 atoms): 21,741 to 33,361 s each on 32 vCPUs (AMD EPYC, Intel Xeon).", "r²SCAN+rVV10 force constants by finite differences in VASP (3 atoms): 354 s on 8 vCPUs (AMD EPYC)."]}